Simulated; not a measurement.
{"formula": "EuMgGe", "space_group": "Pnma", "property": "magnetic moments under pressure", "method": {"name": "r²SCAN, from cells of slightly less and more volume with the shape and atoms relaxed, at 0 K", "program": "dft", "known_error": "In our tests of r²SCAN on three strongly magnetic metals, the net moment's fall with pressure was within 12% of the measured one in two of them, but three times too small in YFe₂, and in 29 crystals whose d ln m/d ln V was 1 or more, another meta-GGA found no magnetic order in half, and typically differed by a factor of two in the rest."}, "notes": ["The remaining notes are on the crystal's structure and ground state.", "r²SCAN puts Eu's filled 4f levels too high, which narrows the gap of a compound of divalent Eu or closes it, and its volume can be 5% too small.", "r²SCAN can choose the wrong magnetic order in a metal."], "values": {"log_moment_slope_with_log_volume": -0.01, "hydrostatic_bulk_modulus_GPa": 47.5}, "structure": {"cell": {"a": 7.615, "b": 4.504, "c": 8.496}, "sites": [["Eu", "4c", 0.018, 0.25, 0.1819], ["Mg", "4c", 0.1441, 0.25, 0.5631], ["Ge", "4c", 0.2748, 0.25, 0.8877]], "relaxed_in": "r²SCAN", "starting_structure": "a calculated one from the Materials Project"}, "ground_state": {"method": "r²SCAN", "program": "dft", "energy_above_hull_meV_per_atom": 0, "magnetic_order": "ferromagnetic"}, "notes_on_the_results": {"notes": ["With 2% less and more volume (steps of 0.02 in ln V), and the shape and atoms relaxed, in the same magnetic order, the pressure changes by +0.99 and −0.91 GPa, which is a bulk modulus of 47.5 GPa. Each 1% of volume changes a by 0.30%, b by 0.23% and c by 0.47%.", "The integral of the spin density's size, which is 2.44 μB per atom, changes by +0.01% when squeezed and by −0.01% when stretched, so d ln m/d ln V is −0.01. The net moment doesn't change."]}, "run_times": {"this_property": ["r²SCAN relaxation in a fixed cell, 6 runs (12 atoms, 320 k-points, spin-polarised): from 26 s (1 step) to 57 s (3 steps) on 16 vCPUs (AMD EPYC), summing to 4.6 min."]}}